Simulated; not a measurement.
{"formula": "KSbF4", "space_group": "Pmmn", "property": "phonon spectrum", "method": {"name": "harmonic phonons by finite displacements in r²SCAN", "program": "Our DFT code for the forces and phonopy 4.13 for the interpolation, with our own scripts for the force constants and sums", "known_error": "In our tests of r²SCAN, 11 of 136 crystals with a measured structure had an imaginary mode, and in 7 crystals whose lowest mode was at 20i to 73i cm⁻¹, VASP's lay within 9 cm⁻¹ of it."}, "notes": ["The LO–TO splitting is from Born charges and ε∞ found by perturbation theory in our DFT code with r²SCAN.", "The optical frequencies at Γ are without the shift of the longitudinal modes.", "The zone's boundary is listed only where a wave doubles the cell.", "A negative frequency is an imaginary one.", "Wavevectors q are in the reciprocal axes of the conventional cell.", "The values leave out spin–orbit coupling.", "The remaining notes are on the crystal's structure and ground state.", "The gap of a halide in r²SCAN is typically 25 to 35% too narrow, by our tests."], "caution": "Some of these results are doubtful; see the notes after them.", "values": {"has_imaginary_modes": null, "highest_frequency_cm-1": 573, "optical_frequencies_at_gamma_cm-1": [27, 30, 33, 36, 41, 46, 48, 49, 52, 54, 55, 59, 61, 61, 65, 65, 69, 71, 72, 77, 78, 81, 82, 82, 83, 83, 84, 85, 89, 90, 94, 94, 95, 96, 99, 101, 102, 103, 105, 106, 109, 110, 110, 121, 121, 123, 128, 128, 129, 129, 133, 135, 140, 140, 142, 143, 143, 145, 145, 147, 152, 159, 162, 162, 169, 169, 171, 171, 172, 177, 177, 180, 183, 184, 184, 185, 187, 205, 205, 207, 210, 212, 213, 214, 214, 216, 220, 224, 224, 224, 225, 241, 245, 250, 251, 254, 256, 264, 281, 287, 288, 293, 296, 299, 300, 301, 303, 303, 311, 313, 315, 329, 330, 331, 346, 357, 366, 432, 432, 441, 445, 447, 448, 453, 453, 463, 469, 471, 475, 476, 486, 488, 491, 521, 521, 525, 536, 542, 547, 557, 560], "highest_longitudinal_frequency_at_gamma_cm-1": 569, "frequencies_at_zone_boundary_cm-1": {"q = (1/2, 1/2, 1/2)": [-8, -8, 38, 38, 42, 42, 52, 52, 56, 56, 58, 58, 60, 60, 64, 64, 68, 68, 69, 69, 72, 72, 79, 79, 83, 83, 86, 86, 91, 91, 95, 95, 96, 96, 99, 99, 107, 107, 109, 109, 112, 112, 115, 115, 119, 119, 121, 121, 125, 125, 132, 132, 136, 136, 137, 137, 138, 138, 140, 140, 148, 148, 151, 151, 152, 152, 154, 154, 160, 160, 164, 164, 167, 167, 172, 172, 177, 177, 184, 184, 195, 195, 203, 203, 211, 211, 216, 216, 222, 222, 227, 227, 232, 232, 235, 235, 249, 249, 250, 250, 272, 272, 274, 274, 291, 291, 294, 294, 300, 300, 308, 308, 316, 316, 317, 317, 322, 322, 327, 327, 434, 434, 444, 444, 450, 450, 452, 452, 455, 455, 462, 462, 478, 478, 479, 479, 541, 541, 547, 547, 562, 562, 571, 571], "q = (1/2, 0, 1/2)": [-6, -6, 40, 40, 40, 40, 48, 48, 55, 55, 61, 61, 63, 63, 64, 64, 68, 68, 69, 69, 70, 70, 78, 78, 82, 82, 88, 88, 92, 92, 93, 93, 96, 96, 100, 100, 104, 104, 110, 110, 111, 111, 116, 116, 120, 120, 124, 124, 125, 125, 133, 133, 135, 135, 136, 136, 137, 137, 142, 142, 147, 147, 148, 148, 153, 153, 155, 155, 160, 160, 168, 168, 169, 169, 170, 170, 174, 174, 185, 185, 196, 196, 203, 203, 210, 210, 216, 216, 224, 224, 227, 227, 230, 230, 237, 237, 244, 244, 256, 256, 271, 271, 274, 274, 291, 291, 294, 294, 299, 299, 309, 309, 315, 315, 317, 317, 324, 324, 327, 327, 434, 434, 445, 445, 449, 449, 453, 453, 454, 454, 462, 462, 478, 478, 480, 480, 541, 541, 547, 547, 562, 562, 571, 571], "q = (0, 1/2, 1/2)": [8, 8, 38, 38, 46, 46, 48, 48, 52, 52, 54, 54, 60, 60, 63, 63, 66, 66, 70, 70, 75, 75, 76, 76, 82, 82, 87, 87, 95, 95, 96, 96, 96, 96, 99, 99, 107, 107, 111, 111, 115, 115, 116, 116, 120, 120, 121, 121, 128, 128, 128, 128, 130, 130, 136, 136, 141, 141, 142, 142, 145, 145, 151, 151, 154, 154, 156, 156, 159, 159, 160, 160, 166, 166, 177, 177, 178, 178, 181, 181, 194, 194, 198, 198, 209, 209, 218, 218, 220, 220, 226, 226, 227, 227, 241, 241, 246, 246, 251, 251, 271, 271, 285, 285, 286, 286, 296, 296, 299, 299, 304, 304, 319, 319, 321, 321, 322, 322, 326, 326, 434, 434, 441, 441, 446, 446, 452, 452, 463, 463, 463, 463, 475, 475, 481, 481, 543, 543, 544, 544, 562, 562, 572, 572], "q = (0, 1/2, 0)": [13, 13, 21, 21, 33, 33, 41, 41, 42, 42, 51, 51, 53, 53, 55, 55, 63, 63, 70, 70, 75, 75, 75, 75, 82, 82, 83, 83, 85, 85, 90, 90, 90, 90, 94, 94, 99, 99, 101, 101, 104, 104, 105, 105, 114, 114, 118, 118, 126, 126, 129, 129, 133, 133, 134, 134, 141, 141, 143, 143, 147, 147, 158, 158, 164, 164, 166, 166, 169, 169, 171, 171, 177, 177, 178, 178, 186, 186, 190, 190, 205, 205, 208, 208, 213, 213, 214, 214, 217, 217, 224, 224, 225, 225, 249, 249, 249, 249, 255, 255, 284, 284, 289, 289, 298, 298, 301, 301, 302, 302, 311, 311, 314, 314, 330, 330, 350, 350, 370, 370, 432, 432, 443, 443, 448, 448, 453, 453, 470, 470, 475, 475, 487, 487, 494, 494, 521, 521, 530, 530, 552, 552, 559, 559], "q = (0, 0, 1/2)": [14, 16, 36, 38, 41, 47, 49, 49, 50, 51, 51, 54, 59, 61, 62, 64, 66, 70, 73, 74, 75, 76, 78, 78, 81, 84, 86, 87, 92, 93, 94, 94, 94, 97, 99, 100, 106, 109, 111, 111, 116, 116, 117, 118, 120, 121, 121, 123, 128, 128, 128, 129, 131, 133, 133, 134, 138, 139, 140, 142, 144, 148, 152, 153, 153, 153, 155, 158, 158, 159, 161, 162, 163, 169, 175, 175, 178, 180, 180, 183, 191, 197, 198, 198, 209, 210, 217, 218, 221, 222, 223, 226, 227, 232, 238, 241, 245, 246, 249, 255, 271, 273, 274, 285, 288, 291, 296, 296, 299, 300, 302, 306, 320, 320, 320, 321, 322, 322, 324, 328, 432, 435, 440, 442, 444, 447, 452, 453, 462, 462, 463, 463, 473, 476, 480, 482, 543, 543, 544, 544, 562, 562, 572, 572], "q = (1/2, 1/2, 0)": [28, 28, 32, 32, 34, 34, 35, 35, 46, 46, 46, 46, 52, 52, 58, 58, 64, 64, 65, 65, 67, 67, 74, 74, 78, 78, 79, 79, 83, 83, 88, 88, 89, 89, 98, 98, 99, 99, 101, 101, 109, 109, 111, 111, 118, 118, 119, 119, 127, 127, 132, 132, 133, 133, 134, 134, 135, 135, 143, 143, 148, 148, 152, 152, 163, 163, 168, 168, 169, 169, 176, 176, 177, 177, 182, 182, 182, 182, 186, 186, 206, 206, 211, 211, 212, 212, 212, 212, 215, 215, 224, 224, 233, 233, 241, 241, 256, 256, 267, 267, 269, 269, 292, 292, 296, 296, 301, 301, 303, 303, 306, 306, 314, 314, 334, 334, 340, 340, 372, 372, 432, 432, 447, 447, 453, 453, 457, 457, 465, 465, 474, 474, 483, 483, 490, 490, 528, 528, 529, 529, 549, 549, 558, 558], "q = (1/2, 0, 0)": [30, 30, 32, 32, 35, 35, 38, 38, 44, 44, 46, 46, 47, 47, 59, 59, 61, 61, 67, 67, 71, 71, 71, 71, 75, 75, 84, 84, 84, 84, 85, 85, 94, 94, 94, 94, 99, 99, 104, 104, 109, 109, 110, 110, 119, 119, 119, 119, 126, 126, 130, 130, 133, 133, 134, 134, 136, 136, 141, 141, 147, 147, 160, 160, 164, 164, 165, 165, 166, 166, 171, 171, 178, 178, 181, 181, 186, 186, 189, 189, 206, 206, 210, 210, 212, 212, 213, 213, 215, 215, 224, 224, 233, 233, 248, 248, 253, 253, 263, 263, 276, 276, 294, 294, 295, 295, 301, 301, 302, 302, 306, 306, 314, 314, 337, 337, 338, 338, 372, 372, 432, 432, 447, 447, 453, 453, 458, 458, 467, 467, 472, 472, 482, 482, 490, 490, 523, 523, 538, 538, 544, 544, 558, 558]}, "dispersion_cm-1": {"(ζ, 0, 0)": {"ζ = 0": [0, 0, 0, 27, 30, 33, 36, 41, 46, 48, 49, 52, 54, 55, 59, 61, 61, "…", 540, 542, 547, 557, 560], "ζ = 1/4*": [16, 17, 23, 32, 35, 35, 38, 40, 44, 46, 47, 47, 52, 52, 58, "…", 539, 543, 546, 558, 559], "ζ = 1/2": [30, 30, 32, 32, 35, 35, 38, 38, 44, 44, 46, 46, 47, 47, 59, 59, 61, 61, 67, 67, 71, 71, 71, 71, 75, 75, 84, 84, 84, 84, "…", 490, 490, 523, 523, 538, 538, 544, 544, 558, 558]}, "(0, ζ, 0)": {"ζ = 0": [0, 0, 0, 27, 31, 33, 36, 41, 46, 48, 49, 52, 54, 55, 59, 61, 61, "…", 536, 547, 556, 557, 560], "ζ = 1/4*": [7, 11, 15, 24, 29, 36, 39, 44, 44, 46, 49, 50, 53, 57, 57, "…", 534, 549, 554, 558, 559], "ζ = 1/2": [13, 13, 21, 21, 33, 33, 41, 41, 42, 42, 51, 51, 53, 53, 55, 55, 63, 63, 70, 70, 75, 75, 75, 75, 82, 82, 83, 83, 85, 85, "…", 494, 494, 521, 521, 530, 530, 552, 552, 559, 559]}, "(0, 0, ζ)": {"ζ = 0": [0, 0, 0, 27, 30, 33, 36, 41, 46, 48, 49, 52, 54, 55, 59, 61, 61, "…", 542, 547, 552, 557, 569], "ζ = 1/4*": [21, 25, 27, 35, 39, 42, 46, 46, 48, 49, 52, 52, 55, 55, 58, "…", 545, 552, 554, 562, 570], "ζ = 1/2": [14, 16, 36, 38, 41, 47, 49, 49, 50, 51, 51, 54, 59, 61, 62, "…", 544, 562, 562, 572, 572]}}, "density_of_states": {"bin_width_cm-1": 40, "percent_of_modes": [3, 14, 15, 14, 10, 9, 5, 8, 4, 0, 2, 7, 2, 4, 1], "percent_imaginary": 0.1}, "mean_frequency_cm-1": null, "zero_point_energy_meV_per_atom": null, "vibrational_entropy_J_per_K_mol_atoms": null, "isochoric_heat_capacity_J_per_K_mol_atoms": null}, "structure": {"origin_choice": 2, "cell": {"a": 11.538, "b": 16.164, "c": 4.542}, "sites": [["K", "4c", 0, 0, 0], ["K", "4e", 0.25, 0.1332, 0.3908], ["Sb", "4e", 0.25, 0.5958, 0.5718], ["Sb", "4f", 0.4998, 0.25, 0.9452], ["F", "4e", 0.25, 0.5398, 0.9524], ["F", "4f", 0.0787, 0.25, 0.3297], ["F", "8g", 0.0959, 0.651, 0.8104], ["F", "8g", 0.117, 0.1587, 0.8793], ["F", "8g", 0.1319, 0.5082, 0.482]], "relaxed_in": "r²SCAN", "starting_structure": "a measured one from the Crystallography Open Database"}, "ground_state": {"method": "r²SCAN", "program": "our DFT code", "energy_above_hull_meV_per_atom": 0, "magnetic_order": "none"}, "notes_on_the_results": {"notes": ["The force constants are from frozen waves at 8 distinct wavevectors, on a superlattice that is at least 9 Å across. One more wave was calculated, where the interpolation was imaginary.", "It isn't settled whether any mode is imaginary. The lowest calculated mode is 8i cm⁻¹ at q = (1/2, 1/2, 1/2). That mode's stiffness is within the calculation's noise of zero. It has 56% of its kinetic energy on F and 39% on Sb. F moves furthest.", "The sums over the modes don't count as values, since they need every mode to be real, which is in doubt. With every imaginary mode taken as a real one of the same size, the sums over the zone give a mean frequency of 215 cm⁻¹, a zero-point energy of 40.1 meV per atom, and at 298 K an entropy of 32.0 and a heat capacity of 22.2 J/(K·mol of atoms). The lowest gap in the spectrum runs from 399 to 431 cm⁻¹.", "The dispersion's lines are in the reciprocal axes of the conventional cell, and run from Γ up to the wave that doubles the primitive cell. A point with * is interpolated, which is least sure for the lowest branches, and can make a real mode imaginary. At ζ = 0 the longitudinal modes have their shift for that direction. On a superlattice under 10 Å across, a low mode with * can be off by half or more, as one was in our test of HfVGe. Here the interpolation may well make the lowest modes too soft. Only the lowest and the highest modes are listed, and … stands for the rest."]}, "run_times": {"this_property": ["Our DFT code, r²SCAN single point, 201 runs: from 15 s (48 atoms, 20 k-points) to 3.1 min (192 atoms, 5 k-points) on 16 vCPUs, summing to 4.2 h.", "Our DFT code, r²SCAN DFPT permittivity and Born charges with their ground state (48 atoms, 12 k-points, further k-points of its own for the field's response): 65 s on 16 vCPUs (Intel Xeon).", "phonopy, phonon spectrum and thermal properties from given force constants (48 atoms): 11 s on 4 vCPUs (AMD EPYC).", "phonopy, phonon density of states from given force constants (48 atoms): 3 s on 4 vCPUs (AMD EPYC).", "phonopy, phonon dispersion from given force constants (48 atoms): 3 s on 4 vCPUs (AMD EPYC).", "Together these used 68 vCPU-hours."]}}